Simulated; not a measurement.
{"formula": "Zn2Ni3SbO8", "space_group": "R-3m", "property": "magnetic moments under pressure", "method": {"name": "r²SCAN+U (U = 2.4 eV on Ni), from cells of slightly less and more volume with the shape and atoms relaxed, at 0 K", "program": "dft", "known_error": "In our tests of r²SCAN on three strongly magnetic metals, the net moment's fall with pressure was within 12% of the measured one in two of them, but three times too small in YFe₂, and in 29 crystals whose d ln m/d ln V was 1 or more, another meta-GGA found no magnetic order in half, and typically differed by a factor of two in the rest."}, "notes": ["The values leave out spin–orbit coupling.", "The remaining notes are on the crystal's structure and ground state.", "r²SCAN+U can choose the wrong magnetic order, or give one to a crystal that really has none."], "caution": "The crystal's structure or ground state is in some doubt; see the notes after the results.", "structure": {"cell": {"a": 5.91, "c": 14.903}, "sites": [["Zn", "6c", 0, 0, 0.3652], ["Ni", "9d", 0.5, 0, 0.5], ["Sb", "3a", 0, 0, 0], ["O", "6c", 0, 0, 0.2339], ["O", "18h", 0.1539, 0.8461, 0.082]], "relaxed_in": "r²SCAN+U (U = 2.4 eV on Ni)", "starting_structure": "a calculated one, made by putting other elements into a structure from the Materials Project or the Crystallography Open Database and relaxing it with the learned potential PET-OMat"}, "values": {"log_moment_slope_with_log_volume": 0.2, "hydrostatic_bulk_modulus_GPa": 173}, "ground_state": {"method": "r²SCAN+U", "program": "dft", "energy_above_hull_meV_per_atom": 0, "magnetic_order": "antiferromagnetic"}, "notes_on_the_results": {"notes": ["With 2% less and more volume (steps of 0.02 in ln V), and the shape and atoms relaxed, in the same magnetic order, the pressure changes by +3.62 and −3.31 GPa, which is a bulk modulus of 173 GPa. Each 1% of volume changes a by 0.35% and c by 0.30%.", "The integral of the spin density's size, which is 0.39 μB per atom, changes by −0.39% when squeezed and by +0.39% when stretched, so d ln m/d ln V is 0.20.", "The remaining notes are on the crystal's structure and ground state.", "The ground state's Fermi level lies about 0.3 eV below a gap of about 1.6 eV, with 2 holes between them for every 28 atoms.", "The crystal comes out as a metal with its U, which suits insulators: a U favours moments, and an order of charges or orbitals that would open a gap can be missed."]}, "run_times": {"this_property": ["r²SCAN+U relaxation in a fixed cell, 5 runs (28 atoms, 338 k-points, spin-polarised): from 33 s (1 step) to 55 s (4 steps) on 16 vCPUs (AMD EPYC), summing to 3.6 min."]}}